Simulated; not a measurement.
{"formula": "K3AmSi2O7", "space_group": "Cmcm", "property": "electric field gradients and quadrupole couplings", "method": {"name": "r²SCAN", "program": "dft", "known_error": "In our tests on 74 crystals, none a known magnet or with a U, 83 quadrupole couplings lay typically 10% from the measured ones, but small ones can be far off, and in four salts with nearly degenerate d orbitals Fe's Mössbauer splittings were mostly 1.6 to 3 times too large."}, "notes": ["The gradients are for atoms at rest. Vzz is the tensor's principal value of largest size. A coupling is the size of eQVzz/h, for the isotope's tabulated quadrupole moment Q (Stone, IAEA, INDC(NDS)-0833, 2021). A site's number counts its element's sites in the structure's order.", "Spin–orbit coupling is left out, which can move the gradients at and beside Am. In our tests it moved some heavy elements' by next to nothing, and Bi's in Bi₂Se₃ by over half.", "The gradients are those of the magnetic state, whose order, uneven filling of the orbitals or slight distortion can give a site a gradient or an asymmetry that the structure's symmetry forbids. Where it makes a site's atoms differ, the largest is given. An NQR line leaves out the hyperfine field of that order, which would split it.", "The remaining notes are on the crystal's structure and ground state.", "One compound that might be among its lowest competing phases, KAm₉Si₆O₂₆ (structure by analogy, space group P3, with 42 atoms in its primitive cell), went uncalculated, so the energy above the hull may be too low.", "Nearly all the compounds of Am from which the hull is built are copies of like elements' compounds, so a missing competing phase is likelier than usual.", "A partly filled 5f shell has several states in r²SCAN, and a calculation can end in one that is up to 0.1 eV per atom above the lowest, with another gap and another ranking of the magnetic orders. An order of the 5f electrons can distort a crystal far more here than it really does: in our tests it strained a cubic one by 3.5%. In our tests against measurement, r²SCAN bound trivalent americium too weakly, by about 0.8 eV for each Am atom, and tetravalent by 0.4. So it can make americium divalent where it really isn't.", "The ground state's moments on americium are the spins alone, without the orbital moments that spin–orbit coupling brings. In trivalent americium, the usual kind, the orbital moment cancels the spin, so americium may really have no moment.", "r²SCAN puts the filled 5f levels of americium too high and the empty ones too low, so the real gap may be much wider than r²SCAN's, as it was by 1.5 to 2 eV in our tests of three dioxides.", "With spin–orbit coupling a gap in r²SCAN is usually too narrow, so it needn't be nearer the real one than the gap without.", "r²SCAN can choose the wrong magnetic order, or give one to a crystal that really has none."], "caution": "The crystal's structure or ground state is in some doubt; see the notes after the results.", "structure": {"cell": {"a": 5.831, "b": 10.147, "c": 14.231}, "sites": [["K", "4c", 0, 0.0254, 0.25], ["K", "8f", 0, 0.3245, 0.5927], ["Am", "4a", 0, 0, 0], ["Si", "8f", 0, 0.3418, 0.136], ["O", "4c", 0, 0.3074, 0.25], ["O", "8f", 0, 0.1999, 0.0831], ["O", "16h", 0.2286, 0.4251, 0.1096]], "relaxed_in": "r²SCAN", "starting_structure": "a guess, made by putting other elements into another crystal's structure, with its cell estimated from like compounds, by learned potentials and a fit to DFT's volumes"}, "values": {"sites": {"K1": {"Vzz_1e21_V_per_m2": -2.53, "asymmetry": 0.31, "Vzz_axis": "along c", "isotope": "39K", "quadrupole_coupling_size_MHz": 3.69, "highest_NQR_line_MHz": 1.87}, "K2": {"Vzz_1e21_V_per_m2": 3.23, "asymmetry": 0.19, "Vzz_axis": "at 38° to its shortest bond (to O)", "isotope": "39K", "quadrupole_coupling_size_MHz": 4.71, "highest_NQR_line_MHz": 2.37}, "Am": {"Vzz_1e21_V_per_m2": null}, "Si": {"Vzz_1e21_V_per_m2": 2.41, "asymmetry": 0.04}, "O1": {"Vzz_1e21_V_per_m2": 8.41, "asymmetry": 0.06, "isotope": "17O", "quadrupole_coupling_size_MHz": 5.21, "highest_NQR_line_MHz": 1.56}, "O2": {"Vzz_1e21_V_per_m2": 4.05, "asymmetry": 0.21, "isotope": "17O", "quadrupole_coupling_size_MHz": 2.51, "highest_NQR_line_MHz": 0.746}, "O3": {"Vzz_1e21_V_per_m2": 4.26, "asymmetry": 0.07, "isotope": "17O", "quadrupole_coupling_size_MHz": 2.64, "highest_NQR_line_MHz": 0.791}}}, "ground_state": {"method": "r²SCAN", "program": "dft", "energy_above_hull_meV_per_atom": 6, "magnetic_order": "ferromagnetic", "kind_of_order_is_decided_in_this_method": false}, "notes_on_the_results": {"notes": ["In 10²¹ V/m², Vzz comes out as −18.9 (asymmetry 0.78) at Am. That isn't given as a value, since the f shell may be partly filled, and this calculation can't be relied on for which of its orbitals are filled.", "The remaining notes are on the crystal's structure and ground state.", "The crystal's relaxation began in space group P6_3/mmc with 26 atoms in the primitive cell, and didn't keep that symmetry.", "The crystal lies 6 meV per atom above another structure of this formula, one built by analogy with a form of K₃SmSi₂O₇, in space group P6_3/mcm.", "The magnetic order is undecided, since the lowest states are too close to rank with confidence."]}, "run_times": {"this_property": ["r²SCAN single point with electric field gradients (26 atoms, 147 k-points, spin-polarised): 1.8 min on 16 vCPUs (Intel Xeon)."]}}